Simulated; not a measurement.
{"formula": "BaAu3Bi", "space_group": "C2/m", "property": "relaxed structure and formation energy", "method": {"name": "r²SCAN+rVV10", "program": "dft"}, "notes": ["A learned potential took the relaxation's first steps, and DFT finished it. No distortion of lower symmetry was looked for, except any that an order of spins or orbitals brings, so the crystal may be unstable against one.", "The values with spin–orbit coupling rest on a further run, with no atom moved. All the others leave it out. In our tests on four compounds of Pb, formation energies lay 0.12 eV per atom below measured enthalpies on average without the coupling, and 0.03 below with it.", "The hull is built from a list of measured and predicted phases of these elements, in the same method. Most of those were relaxed by a learned potential and then loosely by DFT, which in a few left the potential's cell as it was.", "In our tests the cohesive energies of 22 transition metals missed by 0.4 eV per atom on average, and a compound carries its elements' errors in proportion.", "Without spin–orbit coupling, which lowers free atoms of Tl, Pb, Bi and Po, the cohesive energy is too high.", "The states at the Fermi level are averaged over about 0.1 eV.", "A label such as Au1 counts that element's sites, in the structure's order.", "The formation energy is relative to bcc Ba, fcc Au and rhombohedral Bi.", "Our list of phases has no other structure of this formula, so none was compared."], "values": {"formation_energy_eV_per_atom": -0.486, "energy_above_hull_meV_per_atom": 74, "cohesive_energy_eV_per_atom": 3.73, "band_gap_eV": 0.0, "states_at_fermi_level_per_eV_per_atom": 0.3, "unenhanced_sommerfeld_coefficient_mJ_per_K2_per_mol_of_atoms": 0.72, "density_g_per_cm3": 12.01, "volume_Å3_per_atom": 25.91, "magnetic_order": "none", "formation_energy_with_spin_orbit_eV_per_atom": -0.463, "band_gap_with_spin_orbit_eV": 0.0, "states_at_fermi_level_with_spin_orbit_per_eV_per_atom": 0.31, "dimensions_of_bonding": 3, "is_polar": false, "nearest_neighbours_Å": {"Au–Au": 2.66, "Au–Bi": 2.93, "Ba–Au": 3.33}, "neighbours": {"Ba": "12 Au at 3.33 to 3.98 Å and 4 Bi (2 at 3.81 and 2 at 3.88 Å)", "Au1": "5 Au (2 at 2.84, 2 at 2.87 and 1 at 2.93 Å), 2 Bi at 3.17 Å and 4 Ba (2 at 3.72 and 2 at 3.98 Å) [1 more Au at 3.70 Å]", "Au2": "3 Au (1 at 2.66 and 2 at 2.87 Å), 2 Bi at 2.93 Å and 4 Ba (1 at 3.33, 1 at 3.44 and 2 at 3.54 Å)", "Au3": "3 Au (1 at 2.66 and 2 at 2.84 Å), 2 Bi at 2.95 Å and 4 Ba (1 at 3.38, 1 at 3.57 and 2 at 3.61 Å)", "Bi": "6 Au (2 at 2.93, 2 at 2.95 and 2 at 3.17 Å), 2 Bi at 3.32 Å and 4 Ba (2 at 3.81 and 2 at 3.88 Å)"}, "lowest_mixture_of_other_formulas": [{"formula": "BaAu5", "space_group": "P6/mmm", "share_of_atoms": 0.48, "formation_energy_eV_per_atom": -0.462, "structure_is_from": "the Materials Project"}, {"formula": "BaAu2Bi2", "space_group": "P2_1/m", "share_of_atoms": 0.4, "formation_energy_eV_per_atom": -0.57, "structure_is_by_analogy": true}, {"formula": "BaAuBi", "space_group": "P6_3/mmc", "share_of_atoms": 0.12, "formation_energy_eV_per_atom": -0.918}], "energy_above_that_mixture_meV_per_atom": 74}, "structure": {"cell": {"a": 12.359, "b": 6.638, "c": 6.319, "beta": 91.85}, "sites": [["Ba", "4i", 0.2491, 0, 0.2506], ["Au", "4g", 0, 0.221, 0], ["Au", "4i", 0.1508, 0, 0.7541], ["Au", "4i", 0.3658, 0, 0.7747], ["Bi", "4h", 0, 0.2501, 0.5]], "relaxed_in": "r²SCAN+rVV10", "before_relaxation": {"source": "a calculated one from the Alexandria database", "space_group": "C2/m", "cell": {"a": 12.487, "b": 6.874, "c": 6.388, "beta": 92.47}, "sites": [["Ba", "4i", 0.2491, 0, 0.2472], ["Au", "4g", 0, 0.2153, 0], ["Au", "4i", 0.1515, 0, 0.747], ["Au", "4i", 0.3685, 0, 0.7699], ["Bi", "4h", 0, 0.2494, 0.5]]}}, "notes_on_the_results": {"notes": ["No lower state came from starting with parallel or opposed spins."], "on_the_method": {"known_error": "On compounds with a large volume per atom in our tests, it missed measured formation enthalpies by 0.06 eV per atom and volumes by 1.7% on average. Its competing phases and elements may have used any of our builds. Put on one zero, their energies agreed within 0.13 meV per atom in nine of ten, but about one magnetic run in fifty ended in another state."}}, "run_times": {"relaxation_and_ground_state": ["The learned potential PET-MAD, first guess at the structure, which DFT may not use (10 atoms): 13 s on 4 vCPUs (AMD EPYC).", "r²SCAN+rVV10 single point, 5 runs (10 atoms): from 14 s (128 k-points, light settings) to 20 s (36 k-points, spin-polarised) on 4 vCPUs (AMD EPYC), summing to 82 s.", "r²SCAN+rVV10 single point, 9 runs: from 8 s (10 atoms, 135 k-points, spin-polarised, light settings) to 32 s (20 atoms, 72 k-points, spin-polarised, light settings) on 16 vCPUs (AMD EPYC), summing to 2.9 min.", "r²SCAN+rVV10 relaxation, 2 runs (10 atoms, 5 steps): 22 s (320 k-points) and 24 s (144 k-points) on 16 vCPUs (AMD EPYC).", "r²SCAN+rVV10 single point with band energies (10 atoms, 192 k-points, bands at 257 k-points): 26 s on 16 vCPUs (AMD EPYC).", "r²SCAN+rVV10 single point with density of states (10 atoms, 90 k-points, 720-point k-mesh for the density of states): 16 s on 16 vCPUs (AMD EPYC).", "r²SCAN+rVV10+SOC single point with density of states (10 atoms, 90 k-points, 720-point k-mesh for the density of states): 60 s on 16 vCPUs (AMD EPYC).", "Together these used 92 vCPU-minutes."]}}